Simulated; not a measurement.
{"fragment": "SiH3SiHSiH3", "formula": "Si3H7", "covered_by": "N(CH3)2*, 5 in the cell, or 3.7 a nm²", "face": "Mo₃Si(110)", "about": "Part of a network of reactions for the thermal atomic layer deposition of Mo3Si on itself. The slab was cut from the crystal at rev-vdW-DF2's lattice (a = 4.891 Å), and is 6.7 Å thick, with its lowest 44% of atoms held and Si outermost. In rev-vdW-DF2 it had the lowest surface energy of 15 endings of 5 low-index faces that aren't polar, each in its smallest cell, at chemical potentials midway between those of the film's equilibria with its two neighbouring solids. In rev-vdW-DF2's tests of this slab with Cl, CO and an adatom, a finer k-mesh than the energies' moved an energy of adsorption by up to 0.008 eV (0.5%), a wider cell (where the site was the same) by 0.005 eV (0.3%), and more held layers by 0.05 eV (3.1%), where the percentages are of those energies' mean size.", "method": "Plane-wave PAW DFT in our DFT code. rev-vdW-DF2 made the structures and vibrations, from starts that learned potentials proposed, and r²SCAN+rVV10, optB88-vdW and RPBE are single points on those structures. optB88-vdW is close kin to rev-vdW-DF2, so their agreement shows little. RPBE has no dispersion, so it binds large fragments too weakly, to the slab and to each other. A star marks what is adsorbed. Energies are electronic, with no zero-point energy unless they say so. PET-MAD ran with D3 dispersion. The slab is Mo48Si24, with its lowest 32 atoms held, in a cell of 1.35 nm² by 25 Å, with a dipole correction. Its k-mesh is 2×2 shifted for structures and 3×3 shifted for energies, which are extrapolated from a Gaussian smearing of 0.2 eV. Each energy had a search for lower electronic states. rev-vdW-DF2's also tested for a magnet, and the other methods have spin only where it found one. In a bond or a structure the slab's atoms are marked (s) and the layer's (l), and z is from the slab's highest atom under the layer alone. Atoms count as bonded within 1.22 times the sum of their covalent radii plus 0.1 Å, and hollows of different stacking aren't told apart. Wavenumbers are with the slab held still, so by the reduced mass the stretch of a bond to one of its atoms is too low, by up to about half where that atom is much the lighter. The layer is held still too, so the stretch of a heavy atom's bond to one of its light atoms can be several times too low. The layer's copies are spectators, and whatever the equation names is added to them. Every structure has that same count, which stay whole on the slab but are arranged anew, and its energy is taken against the layer alone, as its own search arranged it, which needn't be the lowest way. What is added can squeeze the spectators into the rest of a small cell, which can cost more than on a wide face at this coverage. Only a metal atom that is added, bare or in a complex, may bond to spectators, and not if one of its ligands is their like. Any other bond to one counts as another species, and so as another step. Whether such a layer would form, or last at a process's temperature, isn't tested here.", "the_layer_alone_in_rev-vdW-DF2": {"copies_by_their_bonds": {"N to 1 Mo and 1 Si": 3, "N to 1 Si": 2}}, "known_errors": ["Against 9 binding energies of H, O and small molecules on Ru, Rh and Ir, derived from measurements, the mean absolute error was 0.33 eV (29% of the mean size) in rev-vdW-DF2, 0.49 (43%) in r²SCAN+rVV10, 0.33 (29%) in optB88-vdW and 0.29 (25%) in RPBE. In rev-vdW-DF2, all of them were too strong. RPBE's error is mostly that of NH₃ and two alkanes, which it binds too weakly or not at all. In rev-vdW-DF2, 7 differences between them of over 0.2 eV (0.61 on average) were 25% off, and 100% had the right sign. So rev-vdW-DF2 missed our pass mark (0.2 eV and 25%, with differences under 50% off and 85% right in sign). Trends between faces are barely tested. No measured case had a halogen, a precursor or a large ligand, or was on Mo or a compound.", "That check is of clean faces. Among spectators only two values were checked, water's binding among O on Ru and CO's barrier to burning among O on Rh (with 0.44 of a layer, against the measured 0.5), and the mean absolute error was 0.18 eV (20% of the mean size) in rev-vdW-DF2, 0.33 (37%) in r²SCAN+rVV10, 0.18 (21%) in optB88-vdW and 0.27 (30%) in RPBE. These are too few for a pass.", "A lower arrangement may exist. A fragment that is no step's reactant has seldom had such a start.", "Of 161 random states and tops on covered faces, a search twice as long from another seed found one lower by over 0.1 eV for 29 (18%), by 1.12 eV at most, and only a higher one for 25. It found one for 1 of the 2 that had none.", "In 14 random cases with no spin in the narrower cells, VASP's r²SCAN+rVV10 gave the saddles' heights over their two ends within 0.008 eV of this program's on average (1.0% of their mean size), and 0.04 eV at worst."], "search": "The learned potential PET-MAD relaxed 64 starts, and then 64 changes to the lowest. Some were set aside, as it broke up (6 starts); it bonded to a spectator (3 starts). Another learned potential relaxed the lowest again. DFT relaxed 5 of the proposed structures.", "reaction": "3 SiH4(g) → SiH3SiHSiH3* + 2.5 H2(g)", "its_energy_eV": {"covered": {"rev-vdW-DF2": -1.75, "r²SCAN+rVV10": -1.97, "optB88-vdW": -1.65, "RPBE": -0.44, "range": "1.53 eV, 105% of their mean size (0.32 eV without RPBE)", "signs": "agree"}, "clean": {"rev-vdW-DF2": -2.1, "r²SCAN+rVV10": -2.21, "optB88-vdW": -1.83, "RPBE": -1.09}}, "rise_from_the_clean_face_eV": {"rev-vdW-DF2": 0.35, "r²SCAN+rVV10": 0.24, "optB88-vdW": 0.18, "RPBE": 0.64, "range": "0.46 eV, 130% of their mean size (0.17 eV without RPBE)", "signs": "agree"}, "in_rev-vdW-DF2": {"bonded": "Si to 2 Mo and 2 Si; H to 1 Mo (×2); Si to 2 Mo and 1 Si", "bonded_on_the_clean_face": "Si to 2 Mo and 2 Si; H to 1 Mo (×2); Si to 2 Mo and 1 Si", "bonds_to_the_slab_Å": {"Si1–Mo(s)": [2.6, 2.64], "Si1–Si(s)": [2.74, 2.79], "H4–Mo(s)": [1.83], "Si5–Si(s)": [2.3], "Si5–Mo(s)": [2.51, 2.64], "H6–Mo(s)": [1.83]}, "own_bonds_Å": {"Si1–H2": 1.53, "Si1–H3": 1.51, "Si1–H4": 1.68, "Si1–Si5": 2.73, "Si5–H6": 1.67, "Si5–Si7": 2.35, "Si7–H8": 1.5, "Si7–H9": 1.5, "Si7–H10": 1.49}, "bader_charge_e": -0.52, "bader_charges_e": {"Si1": 1.53, "Si5": 0.23, "Si7": 2.03}, "work_function_eV": {"the_layer_alone": 3.42, "with_it": 3.82}, "wavenumbers_cm-1": "74 96 140 164 194 203 236 269 286 478 486 491 503 510 557 650 737 832 905 910 929 1229 1248 1478 1511 1940 2032 2134 2147 2155", "to_the_nearest_spectators_Å": ["H6–H(l) 2.06", "H4–H(l) 2.33", "Si7–H(l) 2.90"], "structure_Å": "Si1 0.00 0.00 1.47; H2 1.16 0.42 2.38; H3 -1.07 -0.30 2.49; H4 -0.57 1.55 1.16; Si5 1.93 -1.92 1.32; H6 3.52 -1.44 1.17; Si7 1.98 -2.17 3.66; H8 2.66 -3.44 4.05; H9 2.70 -1.02 4.29; H10 0.58 -2.20 4.15; Mo(s) 0.41 -1.47 -0.63; Mo(s) -0.40 1.51 -0.66; Si(s) -2.02 -0.66 -0.26; Si(s) 2.03 0.76 -0.29; Mo(s) 3.56 -1.26 -0.66; Si(s) 2.00 -3.64 -0.21; H(l) 4.81 0.10 1.65; H(l) -1.58 2.35 3.11; H(l) 4.82 -1.81 3.16"}, "run_times": ["a search for a fragment's layers with the learned potential PET-MAD (162 atoms): 3,865 s on 16 vCPUs (AMD EPYC).", "anneals by molecular dynamics, and relaxations with a learned potential, and not DFT (117 atoms): 123 s on one shared H100.", "relaxations with a learned potential, and not DFT, 2 runs (117 to 127 atoms): 2 s each on one shared H100.", "rev-vdW-DF2 relaxation of a slab in our DFT code, 10 runs (117 to 127 atoms): 153 to 912 s each on 16 vCPUs (AMD EPYC, Intel Xeon).", "rev-vdW-DF2 single point on a slab in our DFT code, with a search for lower electronic states, 3 runs (117 to 127 atoms): 30 to 518 s each on 16 vCPUs (AMD EPYC, Intel Xeon).", "a search for a fragment's poses with the learned potential PET-MAD (82 atoms): 617 s on 16 vCPUs (AMD EPYC).", "a search for a fragment's poses among spectators with the learned potential PET-MAD (127 atoms): 993 s on 16 vCPUs (AMD EPYC).", "r²SCAN+rVV10 single point on a slab in our DFT code, with a search for lower electronic states, 2 runs (117 to 127 atoms): 160 to 277 s each on 16 vCPUs (AMD EPYC).", "optB88-vdW single point on a slab in our DFT code, with a search for lower electronic states, 2 runs (117 to 127 atoms): 75 to 79 s each on 16 vCPUs (AMD EPYC).", "RPBE single point on a slab in our DFT code, with a search for lower electronic states, 2 runs (117 to 127 atoms): 38 to 63 s each on 16 vCPUs (AMD EPYC).", "rev-vdW-DF2 force constants of an adsorbate by finite differences in our DFT code, 2 runs (127 atoms): 466 to 607 s each on 16 vCPUs (AMD EPYC, Intel Xeon)."]}